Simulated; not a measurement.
{"formula": "Lu(SeO3)F", "space_group": "P2_1/c", "property": "relaxed structure and formation energy", "method": {"name": "r²SCAN", "program": "dft", "known_error": "On oxides and halides in our tests, it missed measured formation enthalpies by 0.07 eV per atom and volumes by 1% on average. Its competing phases and elements may have used any of our builds. Put on one zero, their energies agreed within 0.13 meV per atom in nine of ten, but about one magnetic run in fifty ended in another state."}, "notes": ["A learned potential took the relaxation's first steps, and DFT finished it. No distortion of lower symmetry was looked for, except any that an order of spins or orbitals brings, so the crystal may be unstable against one.", "The hull is built from a list of measured and predicted phases of these elements, in the same method. Most of those were relaxed by a learned potential and then loosely by DFT, which in a few left the potential's cell as it was.", "A label such as O1 counts that element's sites, in the structure's order.", "The formation energy is relative to hcp Lu (ferromagnetic in r²SCAN, unlike the real metal; the moments lower that metal by about 25 meV per Lu atom), trigonal Se, O₂ molecules and F₂ molecules.", "The gap in r²SCAN is typically 20 to 30% too narrow, by our tests."], "values": {"formation_energy_eV_per_atom": -2.536, "energy_above_hull_meV_per_atom": 6, "cohesive_energy_eV_per_atom": 5.25, "band_gap_eV": 4.84, "gap_is_direct": false, "least_direct_gap_eV": 4.99, "density_g_per_cm3": 6.85, "volume_Å3_per_atom": 12.96, "magnetic_order": "none", "dimensions_of_bonding": 3, "is_polar": false, "nearest_neighbours_Å": {"Se–O": 1.68, "Lu–F": 2.15}, "neighbours": {"Lu": "2 F at 2.15 and 2.16 Å and 6 O at 2.23 to 2.61 Å", "Se": "3 O (1 at 1.68, 1 at 1.72 and 1 at 1.75 Å) [SeO₃ trigonal pyramid]", "O1": "1 Se at 1.75 Å and 3 Lu (1 at 2.37, 1 at 2.38 and 1 at 2.61 Å)", "O2": "1 Se at 1.72 Å and 2 Lu at 2.32 and 2.36 Å", "O3": "1 Se at 1.68 Å and 1 Lu at 2.23 Å", "F": "2 Lu at 2.15 and 2.16 Å (126° apart)"}, "shortest_distances_of_other_pairs_Å": {"Lu–Lu": 3.77}, "lowest_mixture_of_other_formulas": [{"formula": "Lu3(SeO3)4F", "space_group": "P6_3", "share_of_atoms": 0.833, "formation_energy_eV_per_atom": -2.172}, {"formula": "LuF3", "space_group": "Pnma", "share_of_atoms": 0.167, "formation_energy_eV_per_atom": -4.392, "structure_is_by_analogy": true}], "energy_above_that_mixture_meV_per_atom": 6}, "structure": {"cell": {"a": 6.493, "b": 6.845, "c": 7.071, "beta": 98.32}, "sites": [["Lu", "4e", 0.137, 0.1407, 0.3255], ["Se", "4e", 0.3538, 0.6195, 0.2897], ["O", "4e", 0.1746, 0.0302, 0.6476], ["O", "4e", 0.1773, 0.6923, 0.7788], ["O", "4e", 0.4813, 0.1853, 0.3619], ["F", "4e", 0.1625, 0.119, 0.0259]], "relaxed_in": "r²SCAN", "before_relaxation": {"source": "a calculated one from the Materials Project", "space_group": "P2_1/c", "cell": {"a": 6.545, "b": 6.898, "c": 7.103, "beta": 98.07}, "sites": [["Lu", "4e", 0.137, 0.1417, 0.3256], ["Se", "4e", 0.3522, 0.6205, 0.29], ["O", "4e", 0.1716, 0.0295, 0.6464], ["O", "4e", 0.1735, 0.6906, 0.7785], ["O", "4e", 0.4791, 0.1868, 0.3623], ["F", "4e", 0.164, 0.1214, 0.0273]]}}, "notes_on_the_results": {"notes": ["Through its 6 O and 2 F, Lu shares edges with 5 Lu and 1 Se, and corners with 4 Se. Through its 3 O, Se shares an edge with 1 Lu, and corners with 4 Lu.", "Another structure of this formula, one from the Materials Project in space group P-1, lies 5 meV per atom below the crystal, which counts as a tie, and its volume is about 21% larger.", "The relaxed crystal is itself among the listed phases, one from the Materials Project, and the Materials Project or the COD lists a sample in its space group.", "No moments survive from a start with parallel spins.", "The band gap is indirect, from a point near k = (0.2, 0, −0.16) to the zone-boundary point k = (0, 0.5, 0.5). The least direct gap lies at a point near k = (0.06, 0.38, 0.24). Here k is in the reciprocal axes of the conventional cell."]}, "run_times": {"relaxation_and_ground_state": ["r²SCAN single point, 2 runs (24 atoms): 10 s (36 k-points, spin-polarised) and 13 s (126 k-points) on 16 vCPUs (AMD EPYC).", "r²SCAN relaxation (24 atoms, 36 k-points, 6 steps): 15 s on 16 vCPUs (AMD EPYC).", "r²SCAN single point with band energies, 3 runs (24 atoms, 36 k-points): from 10 s (bands at 25 k-points) to 18 s (bands at 88 k-points) on 16 vCPUs (AMD EPYC), summing to 41 s.", "r²SCAN single point with band energies (24 atoms, 36 k-points, bands at 15 k-points): 23 s on 4 vCPUs (AMD EPYC).", "Together these used 23 vCPU-minutes."]}}